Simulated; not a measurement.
{"formula": "CrF3", "space_group": "R-3c", "property": "relaxed structure and ground state", "method": {"name": "PBE+D3", "program": "dft", "in_general": "The crystal is relaxed with density functional theory in a plane-wave PAW code, using PBE+D3, with spin. That is PBE, a GGA functional, with the D3(BJ) correction for dispersion forces. DFT starts from a learned potential's guess (PET-MAD or PET-OMat) where that lies near the starting structure, and from the starting structure too where the guess goes far. A few collinear magnetic orders are tried wherever a moment survives, and the relaxation keeps the starting symmetry unless such an order lowers it. All this is at 0 K, for perfectly ordered crystals, without zero-point energy, spin–orbit coupling or a Hubbard U."}, "caution": "Some of these results are doubtful; see the notes after them.", "values": {"volume_Å3_per_atom": 11.84, "density_g_per_cm3": 3.82, "formation_energy_eV_per_atom": -2.653, "band_gap_eV": 1.81, "least_direct_gap_eV": 1.84, "magnetic_order": "antiferromagnetic", "net_spin_moment_μB_per_formula_unit": 0.0, "largest_atomic_spin_moment_μB": 2.32}, "structure": {"cell": {"a": 4.963, "c": 13.321}, "sites": [["Cr", "6b", 0, 0, 0], ["F", "18e", 0.373, 0, 0.25]], "relaxed_in": "PBE+D3", "starting_structure": "a measured one from the Crystallography Open Database", "before_relaxation": {"space_group": "R-3c", "cell": {"a": 4.986, "c": 13.214}, "sites": [["Cr", "6b", 0, 0, 0], ["F", "18e", 0.3847, 0, 0.25]]}}, "measured": ["Measured at an unlisted temperature: a = 4.986 Å and c = 13.214 Å (Acta Crystallographica B, 2004; COD 2102652). The relaxed volume is 0.1% smaller. In the measured cell, the relaxed fractional coordinates put every atom within 0.06 Å of its measured place."], "notes_on_the_results": {"notes": ["Relaxed CrF₃: space group R-3c, 8 atoms in the primitive cell, 11.84 Å³ per atom, 3.82 g/cm³", "Neighbours: Cr has 6 F at 1.92 Å [CrF₆ octahedron]. F has 2 Cr at 1.92 Å (142° apart). The shortest Cr–Cr distance is 3.62 Å.", "Formation energy: −2.653 eV per atom, from antiferromagnetic bcc Cr (space group Im-3m) and F₂ molecules.", "D3's coefficients for Cr aren't steady in this crystal. As its lengths go from 85% to 102%, their change moves D3's energy by 72 meV per atom, by the program s-dftd3. In our tests of HSE06+D3, crystals in which it moved by over 8 meV per atom typically came out 2% larger in volume than in r²SCAN+rVV10, and others 3% smaller. So this cell and its energy may be false.", "Magnetism: antiferromagnetic, with no net moment. Spins are opposed in all of the Cr–Cr pairs at 3.62 Å and in none at 4.96 Å. The spins form alternating (001) layers, 2.2 Å apart. The pairs that F bridges at over 140° are Cr–F–Cr at 3.62 Å (142°), all opposed. The moments within atomic spheres, whose radii are about 0.4 of each atom's shortest bond and so grow with it, are Cr ±2.32 μB.", "This is the lowest state found from eight collinear starts. On the structure relaxed from parallel spins, rougher runs with fewer k-points give the states these energies in meV per Cr, by the share of Cr–Cr pairs that are opposed: this order (all at 3.62 Å and none at 4.94 Å), −4.5; 5/6 at 3.62 Å and 1/3 at 4.94 Å, −3.1; 2/3 at 3.62 Å and 2/3 at 4.94 Å, −2.6; 1/3 at 3.62 Å and 2/3 at 4.94 Å, −1.1; parallel, 0. With each relaxed and with the full k-points, this state lies 6.7 meV per Cr below parallel spins. In the rougher runs, another order has nearly this one's energy, and a gap in PBE+D3 that is about 0.4 eV narrower. The list leaves out further states, from −1.0 up.", "Band gap (PBE+D3): 1.81 eV, indirect, from a point near k = (0.22, 0.22, 1.11) to Γ. The least direct gap is 1.84 eV, at the zone-boundary point k = (0, 0.5, 1). Here k is in the reciprocal axes of the conventional cell."], "on_the_method": {"caveats": ["D3's coefficients for Cr aren't steady in this crystal. As its lengths go from 85% to 102%, their change moves D3's energy by 72 meV per atom, by the program s-dftd3. In our tests of HSE06+D3, crystals in which it moved by over 8 meV per atom typically came out 2% larger in volume than in r²SCAN+rVV10, and others 3% smaller. So this cell and its energy may be false.", "D3's coefficients change steeply with this crystal's size, which may have given it a false cell, energy, modulus or magnetic order."]}}, "run_times": {"this_calculation": ["The learned potential PET-OMat, first guess at the structure, which DFT may not use (8 atoms): 12 s on 4 vCPUs (Intel Xeon).", "PBE+D3 single point, 11 runs: from 3 s (8 atoms, 108 k-points, spin-polarised) to 9 s (16 atoms, 32 k-points, spin-polarised, light settings) on 4 vCPUs, summing to 59 s.", "PBE+D3 relaxation, 2 runs (8 atoms, spin-polarised): 4 s (100 k-points, 7 steps) and 7 s (108 k-points, 10 steps) on 4 vCPUs (AMD EPYC).", "PBE+D3 relaxation (16 atoms, 64 k-points, spin-polarised, 6 steps): 7 s on 16 vCPUs (AMD EPYC).", "PBE+D3 single point with band energies, 2 runs (8 atoms, 432 k-points, spin-polarised): 7 s (bands at 78 k-points) and 8 s (bands at 148 k-points) on 4 vCPUs (AMD EPYC).", "s-dftd3, D3 dispersion energies at several volumes (8 atoms): 2 s on 4 vCPUs (AMD EPYC).", "Together these used 8.5 vCPU-minutes."]}}